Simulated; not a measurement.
{"material": "amorphous Al₅₉Y₂₂Ta₁₉ oxide", "family": "amorphous high-κ oxides", "design": {"base": "Al", "second": "Ta", "second_percent": 19, "third": "Y", "third_percent": 22, "fourth": null, "fourth_percent": 0, "nitrogen": 0}, "nominal_atomic_percent": {"Al": 21.93, "O": 62.83, "Ta": 7.06, "Y": 8.18}, "method": "The learned potential PET-MAD-S 1.6 cooled 6 melts of about 100 atoms (starting temperature 3300 to 4300 K) at 72 to 95 K/ps, with its pressure corrected to DFT's, to 45% of their starting temperature, and then to 300 K in a few ps. r²SCAN+rVV10 then relaxed each glass's atoms and volume at 0 K. Springs kept the hot anions from pairing. So fast a quench leaves more disorder than a real glass has, and the composition may really crystallise or unmix. VASP then calculated the cells in r²SCAN+rVV10 at one k-point, without spin. A cell counts as relaxed if no force is over 0.15 eV/Å. A learned potential proposes how the ions follow a strain or a field, and directions in which it slides are pinned. That can leave one cell's modulus a fifth too high. The moduli are Voigt's averages, an upper bound. Neighbours are counted within 1.32 times the cation's usual distance to its three nearest anions, and their means are over the cations. The mean bond length averages each kind of bond's median. The formation energy is from the elements' crystals and molecules, whose runs had their own cutoff and k-meshes, with no correction. The electrons' responses are plain r²SCAN's. The spectrum is of independent electrons on a finer mesh, with the empty bands raised by HSE06's shift. Tauc's line is fitted where α is 30,000 to 200,000 per cm, and no gap is given where it ends well below the cells' lowest transitions. The index is at 633 nm, from ε∞ in a finite field, with that spectrum's dispersion.", "check_against_measurements": {"summary": "Against measurements on dense films and bulk glasses of oxides and oxynitrides, this method's mean error, and its root-mean-square error in a change, were: density 1% low and 5% (45 cases); Young's modulus 18% low and 21% (29 cases); index 1% high and 3% (34 cases); dielectric constant κ 3% low and 37% (76 cases); Tauc gap 13% low and 23% (31 cases, and 1 with no value). Over amorphous materials of all sorts, they were 1% high and 2% for 50 bond lengths, and 1% high and 13% for 53 coordination numbers. No formation energy or thermal conductivity was compared.", "properties": {"density": {"bar": "met", "least_change_taken_as_resolved": "12%"}, "Young's modulus": {"bar": "missed, with an error in a change of 21% (23% among films), against a bar of 11% and 64% for predicting no change", "least_change_taken_as_resolved": "26%"}, "refractive index": {"bar": "missed, with an error in a change of 4.1% among films, against a bar of 3.5% and 19% for predicting no change", "least_change_taken_as_resolved": "7%"}, "dielectric constant κ": {"bar": "missed, with an error in a change of 37% (45% among films), against a bar of 15% and 90% for predicting no change", "least_change_taken_as_resolved": "57%"}, "Tauc gap": {"bar": "missed, with an error in a change of 23%, against a bar of 9% and 39% for predicting no change", "least_change_taken_as_resolved": "26%"}, "mean bond length": {"bar": "missed, with an error in a change of 2.7% among films, against a bar of 2% and 22% for predicting no change", "least_change_taken_as_resolved": "4%"}, "mean coordination number": {"bar": "missed, with an error in a change of 13% (15% among films), against a bar of 10% and 69% for predicting no change", "least_change_taken_as_resolved": "17%"}}}, "density_g_per_cm3": {"mean": 4.89, "standard_error": 0.042, "cells": 6}, "youngs_modulus_gpa": {"mean": 124.765, "standard_error": 4.137, "cells": 6}, "refractive_index": {"mean": 1.85, "standard_error": 0.009, "cells": 4}, "static_dielectric_constant": {"mean": 13.138, "standard_error": 0.766, "cells": 4}, "tauc_gap_ev": {"mean": 5.346, "standard_error": 0.048, "cells": 4}, "mean_coordination": {"mean": 5.266, "standard_error": 0.03, "cells": 6}, "mean_bond_length_angstrom": {"mean": 1.987, "standard_error": 0.004, "cells": 6}, "formation_energy_ev_per_atom": {"mean": -3.323, "standard_error": 0.01, "cells": 6}, "reuss_lower_bound_on_youngs_modulus_gpa": 113.271, "neighbours": {"Al": {"O": {"number": 4.542, "median_distance_angstrom": 1.803}}, "O": {"Al": {"number": 1.587, "median_distance_angstrom": 1.803}, "Ta": {"number": 0.643, "median_distance_angstrom": 1.982}, "Y": {"number": 0.888, "median_distance_angstrom": 2.32}}, "Ta": {"O": {"number": 5.738, "median_distance_angstrom": 1.982}}, "Y": {"O": {"number": 6.796, "median_distance_angstrom": 2.32}}}, "spectrum": {"note": "Near and below the gap it includes the defect states that so fast a quench leaves.", "photon_energy_ev": [4.3, 4.8, 5.3, 5.8, 6.3, 6.8, 7.3, 7.8, 8.3], "epsilon_2": [0.0, 0.005, 0.036, 0.276, 1.003, 1.958, 2.535, 2.762, 2.798]}, "notes_on_the_results": {"remarks": ["HSE06's highest filled and lowest empty levels at Γ, which may be a defect's, lie 4.81, 5.27, 5.29, 4.52 eV apart in the cells. It puts the six levels on each side of the gap 1.12 eV further apart, on average, than r²SCAN does.", "Tauc's line is fitted to the cells' mean r²SCAN spectrum of independent electrons, raised by that much, where α is 30,000 to 200,000 cm⁻¹. α first reaches 10,000 cm⁻¹ at 5.45 eV and 100,000 cm⁻¹ at 6.20 eV.", "The cells' own indices are 1.835, 1.868, 1.834, 1.861, and those cells' mean density is 4.933 g/cm³."]}, "run_times": ["melt and quench on the learned potential PET-MAD-S 1.6 (with VASP's single points, to correct its pressure), 6 runs (97 to 102 atoms): 5,419 to 6,479 s each on 4 vCPUs (AMD EPYC).", "r²SCAN+rVV10 relaxation in VASP, 6 runs (97 to 102 atoms): 218 to 726 s each on 16 vCPUs (AMD EPYC, Intel Xeon).", "r²SCAN response to a field in VASP, 4 runs (97 to 102 atoms): 1,010 to 2,643 s each on 16 vCPUs (AMD EPYC, Intel Xeon).", "r²SCAN+rVV10 force constants in VASP, 4 runs (97 to 102 atoms): 568 to 1,007 s each on 16 vCPUs (AMD EPYC).", "r²SCAN+rVV10 elastic constants in VASP, 6 runs (97 to 102 atoms): 800 to 1,006 s each on 16 vCPUs (AMD EPYC).", "HSE06 levels in VASP, 4 runs (97 to 102 atoms): 146 to 179 s each on 16 vCPUs (AMD EPYC, Intel Xeon).", "r²SCAN optical spectrum in VASP, 4 runs (97 to 102 atoms): 421 to 939 s each on 16 vCPUs (AMD EPYC, Intel Xeon)."]}